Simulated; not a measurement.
{"formula": "Ti6NbSn", "space_group": "Amm2", "property": "magnetic moments under pressure", "method": {"name": "r²SCAN, from cells of slightly less and more volume with the shape and atoms relaxed, at 0 K", "program": "dft", "known_error": "In our tests of r²SCAN on three strongly magnetic metals, the net moment's fall with pressure was within 12% of the measured one in two of them, but three times too small in YFe₂, and in 29 crystals whose d ln m/d ln V was 1 or more, another meta-GGA found no magnetic order in half, and typically differed by a factor of two in the rest."}, "notes": ["The values leave out spin–orbit coupling.", "The remaining notes are on the crystal's structure and ground state.", "r²SCAN can give a metal moments that are too large, or that the real one lacks, and can choose the wrong order."], "caution": "The crystal's structure or ground state is in some doubt; see the notes after the results.", "structure": {"cell": {"a": 4.448, "b": 6.784, "c": 9.443}, "sites": [["Ti", "2a", 0, 0, 0], ["Ti", "2b", 0.5, 0, 0.2282], ["Ti", "4d", 0, 0.2267, 0.2473], ["Ti", "4e", 0.5, 0.2399, 0.4882], ["Nb", "2a", 0, 0, 0.4961], ["Sn", "2b", 0.5, 0, 0.7431]], "relaxed_in": "r²SCAN", "starting_structure": "a calculated one from the Alexandria database"}, "values": {"log_moment_slope_with_log_volume": 2.61, "hydrostatic_bulk_modulus_GPa": 113}, "ground_state": {"method": "r²SCAN", "program": "dft", "energy_above_hull_meV_per_atom": 49, "magnetic_order": "antiferromagnetic"}, "notes_on_the_results": {"notes": ["With 2% less and more volume (steps of 0.02 in ln V), and the shape and atoms relaxed, in the same magnetic order, the pressure changes by +2.35 and −2.16 GPa, which is a bulk modulus of 113 GPa. Each 1% of volume changes a by 0.40%, b by 0.25% and c by 0.35%.", "The integral of the spin density's size, which is 0.59 μB per atom, changes by −5.25% when squeezed and by +5.20% when stretched, so d ln m/d ln V is 2.61.", "The remaining notes are on the crystal's structure and ground state.", "The crystal's relaxation moved far from the starting structure.", "In its magnetic order, a distortion strains the crystal by up to 0.3% and shifts atoms by up to 0.01 Å, which is averaged out in the structure that is given."]}, "run_times": {"this_property": ["r²SCAN relaxation in a fixed cell, 9 runs (16 atoms, 324 k-points, spin-polarised): from 36 s (1 step) to 5.0 min (5 steps) on 16 vCPUs, summing to 21 min."]}}